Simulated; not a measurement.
{"formula": "Sr6Ag5Sn", "space_group": "Cmmm", "property": "optical response and colour of a metal", "method": {"name": "r²SCAN", "program": "dft", "known_error": "In our tests on 21 metals, its reflectance near 633 nm missed the measured one by 4 percentage points in the median, but by 19 to 28 in copper, TiN and AuAl₂, and in an earlier test by 38 in VN."}, "notes": ["The spectrum is that of independent particles, without local fields or spin–orbit coupling. The free electrons' damping isn't calculated, but taken as 0.1 eV. The transitions between bands are smeared by 0.1 eV, and their lifetimes, which would smooth peaks and dips, are left out.", "A reflectance is a flat surface's at normal incidence, and the colour is that of its mirror reflection in daylight. They and ε are means over polarisations. The film is free-standing and has that mean ε, and the sunlight is AM1.5G. The sphere is far smaller than the wavelength, and a value for a range is a mean over photon energy.", "r²SCAN puts the filled d bands of Ag too high, so any transitions from them begin too low, in a true metal by some tenths of an eV.", "The lowest plasmon is taken as the first energy at which ε₁ rises through zero with an ε₂ under 2, or under 5 if that zero is sharp. The strongest peak of energy loss can lie far higher."], "structure": {"cell": {"a": 5.513, "b": 16.54, "c": 7.979}, "sites": [["Sr", "4k", 0, 0, 0.2465], ["Sr", "8n", 0, 0.3333, 0.2502], ["Ag", "2b", 0.5, 0, 0], ["Ag", "4i", 0, 0.1659, 0], ["Ag", "4j", 0, 0.1653, 0.5], ["Sn", "2c", 0.5, 0, 0.5]], "relaxed_in": "r²SCAN", "starting_structure": "a calculated one from the Alexandria database"}, "values": {"unscreened_plasma_energy_of_free_electrons_eV": 3.2, "least_unscreened_plasma_energy_over_polarisations_eV": 3.09, "polarisation_of_plasmon_and_onset": "none, as they are those of the mean ε", "lowest_plasmon_eV": 6.99, "interband_onset_eV": null, "reflectance_percent": {"450 nm": 43, "550 nm": 49, "633 nm": 54, "650 nm": 55}, "permittivity_at_633_nm": {"ε1": -4.5, "ε2": 8.2}, "interband_ε2": {"0.5 eV": 35, "0.75 eV": 43, "1 eV": 38, "1.25 eV": 20, "1.5 eV": 12, "2 eV": 8.0, "3 eV": 6.1, "5 eV": 3.8}, "plasmonic_quality_−ε1/ε2_at_633_nm": 0.55, "colour_CIELAB": {"L*": 76, "a*": 0, "b*": 6, "C*": 6}, "sunlight_absorbed_by_an_opaque_piece_percent": 41, "daylight_through_a_10_nm_film_percent": 46, "width_of_hyperbolic_range_eV": 0.0, "absorption_of_a_small_sphere_in_water_um2_per_um3": {"400 to 700 nm": 35, "700 to 1350 nm": 7.5}, "mean_interband_ε2_from_800_to_2500_nm": 30}, "ground_state": {"method": "r²SCAN", "program": "dft", "energy_above_hull_meV_per_atom": 74, "magnetic_order": "none"}, "notes_on_the_results": {"notes": ["The free electrons' plasma energy is 3.20 eV (3.3 along a, 3.1 along b and 3.2 along c). The mean ε₁ first rises through zero at 4.37 eV, but with an ε₂ of 2.8 that is too damped to count as a plasmon. With such a loss a zero counts only if its width is under a fifth of its energy, and this one's width is 1.24 eV. The lowest zero that is sharp, or has little loss, is the plasmon at 6.99 eV. By axis, the lowest plasmons are: 6.98 eV (a zero at 4.41 eV is too damped) along a, 7.03 eV (a zero at 4.36 eV is too damped) along b and 6.81 eV (a zero at 0.68 eV is too damped) along c.", "Up to 8 eV, the mean ε₂ of the transitions between bands has a local peak of 3.8 at 5.0 eV. It is already over 1 at 0.3 eV, the lowest energy that is looked at, so no onset is given. A clear window, in which it stays under 1 just above the plasmon, is looked for only where the plasmon lies under 5 eV.", "At 633 nm, by axis, ε is −5.8 + 8.1i along a, −5.9 + 8.1i along b and −1.8 + 8.4i along c. Depending on the polarisation, it reflects 58% along a, 59% along b and 44% along c, a contrast of 14 points by the unrounded values.", "Between 0.5 and 5 eV, a small sphere of it in water absorbs with its most prominent peak at 3.92 eV, where its cross-section for each volume is 98 μm² per μm³ and ε is −2.0 + 3.4i for the polarisation that absorbs most. The sphere's plasmon needs ε₁ near −3.5 and a small ε₂.", "From 4.68 eV to 5.10 eV, ε₁ is negative for one polarisation and positive for another, and that is the widest of several such stretches. But to count as hyperbolic it has to be larger in size than ε₂ in both, and no such range is 0.05 eV wide. Within that stretch it comes nearest at 5.00 eV, where ε is −0.08 + 3.7i along a, −0.26 + 3.9i along b and 0.24 + 3.8i along c."]}, "run_times": {"this_property": ["r²SCAN single point with independent-particle optics (12 atoms, 160 k-points, 80-point k-mesh for the optics, 214 bands, k·p interpolation between the k-points): 3.2 min on 4 vCPUs (AMD EPYC)."]}}